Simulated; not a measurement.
{"property": "binding energies and charge levels of a defect pair", "host": "Hf₀.₅Zr₀.₅O₂ in hafnia's polar orthorhombic form, with Hf and Zr in alternate (001) planes", "formula": "HfZrO4", "space_group": "Pc", "defect": "Si on a site of Hf next to W on a site of Hf", "symbol": "Si_Hf–W_Hf", "method": "The defects' values and the gaps are calculated by DFT, and not measured. The main ones are the hybrid HSE06's, with PBE0's and r²SCAN's beside them where those were obtained. The program is the DFT code, a plane-wave PAW code, at 420 eV, with one mean-value k-point in each supercell. In every functional the cell is held at r²SCAN's lattice, and the host's sites and the distances between them are r²SCAN's. At each charge r²SCAN relaxed many starts in the small cell (sites, bonds made or broken, spins and random moves), and the best of those in the main cell. HSE06 then relaxed the best few at the charges that might be stable, with further starts where a carrier might settle on one atom. PBE0, whose gap is wider, relaxed HSE06's lowest states again. Charged cells have Kumagai and Oba's correction (Phys. Rev. B 89, 195205), by our own code, with the static permittivity. Band edges are the perfect crystal's in the same functional, a hybrid's from a coarse mesh plus r²SCAN's change to a fine one, and they aren't shifted to the measured gap. As a check of the size, r²SCAN's lowest structures were relaxed again in the large cell. There is no spin–orbit coupling, dispersion term or vibrational energy. Each run's spin is collinear and fixed. Open shells with no net spin were tried only on dangling bonds in a covalent crystal, or where some moments had turned over by themselves. Holes on separate anions were mostly tried only with parallel spins, so their net spin is undecided.", "known_error": "Against 60 measured levels of pairs, most of them in Si and none a deep one in an oxide, this method's HSE06 missed by 0.09 eV on average and by at most 0.42, so close levels or spins may be in the wrong order, and 14 of the 60 came out metastable or at or beyond a band's edge. Against 18 measured binding energies HSE06 missed by 0.21 eV on average and by at most 0.74, nearly always binding too strongly. Other functionals' values weren't checked against measurements. Levels in wide-gap oxides and nitrides are probably less sure, since they move with the share of exact exchange. The large cell moved about 95% of r²SCAN's levels and bindings by 0.09 eV or less, though it tends to move a layered host's further. Searching 61 defects again, with three times the random moves, found a lower state in HSE06 for 5 of them, by 0.2 to 0.5 eV, and at 7 of 183 stable charges.", "definitions": "The two parts are nearest neighbours of their kinds of site, and an interstitial lies beside its partner or on an atom beside it. A binding energy is the separate parts' energy less the pair's, so it's positive where they attract. At a fixed charge the parts share it in the cheapest way that their counted states allow, which may leave a hole (h⁺) or an electron (e⁻) to the crystal. At a given Fermi level each has its own stable charge, and electrons come and go at that level. A neutral defect is the lowest of its neutral state and its charged ones with their carriers given to the crystal, at the band's edge or self-trapped. Each charge has the lowest sites, shape and spin that were found for it, so a level may join states on unlike sites. Levels are thermodynamic. Stable charges, structures and unlabelled values are HSE06's. A level at or just beyond an edge is of a localised state, and may lie inside the real gap, above all where HSE06's is too narrow. Another functional's values are for the same charges, from its own valence band, and may lie outside its own gap. They're left out where no such state was obtained in it, or its lowest isn't counted. A state isn't counted if a carrier has over 30% of its weight spread on the far half of the atoms, so shallow, hydrogen-like levels are missing, and such a donor or acceptor shows as charged across the gap. Nor is one in which the host breaks down at an extreme charge, by joining its anions with more holes than the parts bring or by further atoms leaving their sites, though most that have a milder charge's shape do count, as do most pairs with v_O at +2. Such states weren't searched in full. A state's energy is its cell's less the perfect cell's, with its electrons exchanged at the valence band's top and no reservoir for its atoms. Its nearest atoms are in Å from its middle. An atom's moment is the spin in its share of the cell, which can be a neighbour's dangling bond's. A small v is a vacancy.", "notes_with_values_in_HSE06_unless_they_name_another_method": ["At charges of +5 and above the search is much less sure in this polar host. In HSE06, like defects in polar HfO₂ and Hf₀.₅Zr₀.₅O₂ differed there by up to 2 eV.", "Some of these results are doubtful; see the notes after them."], "band_gap_eV": {"HSE06": 5.58, "PBE0": 6.35, "r2SCAN": 4.47}, "binding_energies": {"at_fixed_charge": [{"reaction": "Si_Hf(+1) + W_Hf(+2) → Si_Hf–W_Hf(+3)", "binding_eV": {"HSE06": 0.31, "PBE0": 0.32, "r2SCAN": 0.35, "r2SCAN_in_the_large_cell": 0.32}}, {"reaction": "Si_Hf(0) + W_Hf(+2) → Si_Hf–W_Hf(+2)", "binding_eV": {"HSE06": 0.7, "PBE0": 0.72, "r2SCAN": 0.71, "r2SCAN_in_the_large_cell": 0.7}}, {"reaction": "Si_Hf(0) + W_Hf(+1) → Si_Hf–W_Hf(+1)", "binding_eV": {"HSE06": 0.49, "PBE0": 0.5, "r2SCAN": 0.5, "r2SCAN_in_the_large_cell": 0.49}}, {"reaction": "Si_Hf(0) + W_Hf(0) → Si_Hf–W_Hf(0)", "binding_eV": {"HSE06": 0.08, "PBE0": 0.08, "r2SCAN": 0.09, "r2SCAN_in_the_large_cell": 0.09}}, {"reaction": "Si_Hf(0) + W_Hf(-1) → Si_Hf–W_Hf(-1)", "binding_eV": {"HSE06": 0.4, "PBE0": 0.41, "r2SCAN": 0.44, "r2SCAN_in_the_large_cell": 0.49}}, {"reaction": "Si_Hf(-2) + W_Hf(-1) → Si_Hf–W_Hf(-3)", "binding_eV": {"HSE06": 0.2, "PBE0": 0.2, "r2SCAN": 0.46, "r2SCAN_in_the_large_cell": 0.58}}, {"reaction": "Si_Hf(-2) + W_Hf(-4) → Si_Hf–W_Hf(-6)", "doubt": "Undecided, since in HSE06 it would move by +0.3 eV with the rearranged states that aren't counted.", "binding_eV": {"HSE06": -0.38, "PBE0": -0.38}}], "by_fermi_level_in_HSE06": [{"fermi_level": "the host's own trapped hole's", "reaction": "Si_Hf(+1) + W_Hf(+2) → Si_Hf–W_Hf(+3)", "doubt": "Undecided, since in HSE06 it would move by +1.0 eV with the rearranged states that aren't counted.", "binding_eV": {"HSE06": 0.31}}, {"fermi_level": "mid-gap", "reaction": "Si_Hf(0) + W_Hf(+2) → Si_Hf–W_Hf(+2)", "binding_eV": {"HSE06": 0.7}}, {"fermi_level": "the conduction band's bottom", "reaction": "Si_Hf(-2) + W_Hf(-6) → Si_Hf–W_Hf(-6) + 2 e⁻", "binding_eV": {"HSE06": -0.46}}], "between_neutral_defects_in_HSE06": {"binding_eV": {"HSE06": 0.08}, "with_their_carriers_in_the_crystal": []}}, "stable_charges_in_HSE06": [3, 2, 1, 0, -1, -3, -6], "charge_transition_levels": [{"transition": "(+3/+2)", "above_valence_band_eV": {"HSE06": 0.63, "PBE0": 1.01, "r2SCAN": -0.03, "r2SCAN_in_the_large_cell": -0.04}, "below_conduction_band_in_HSE06_eV": 4.95}, {"transition": "(+2/+1)", "above_valence_band_eV": {"HSE06": 3.26, "PBE0": 3.65, "r2SCAN": 2.68, "r2SCAN_in_the_large_cell": 2.68}, "below_conduction_band_in_HSE06_eV": 2.32}, {"transition": "(+1/0)", "above_valence_band_eV": {"HSE06": 3.85, "PBE0": 4.24, "r2SCAN": 3.17, "r2SCAN_in_the_large_cell": 3.17}, "below_conduction_band_in_HSE06_eV": 1.73}, {"transition": "(0/-1)", "above_valence_band_eV": {"HSE06": 4.41, "PBE0": 4.81, "r2SCAN": 3.67, "r2SCAN_in_the_large_cell": 3.61}, "below_conduction_band_in_HSE06_eV": 1.18}, {"transition": "(-1/-3)", "above_valence_band_eV": {"HSE06": 5.04, "PBE0": 5.43, "r2SCAN": 4.17, "r2SCAN_in_the_large_cell": 4.13}, "below_conduction_band_in_HSE06_eV": 0.55}, {"transition": "(-3/-6)", "above_valence_band_eV": {"HSE06": 5.33, "PBE0": 5.72}, "below_conduction_band_in_HSE06_eV": 0.26}], "levels_of_metastable_charges_between": [{"transition": "(-1/-2)", "above_valence_band_eV": {"HSE06": 5.09, "r2SCAN": 4.18}, "below_conduction_band_in_HSE06_eV": 0.49}, {"transition": "(-2/-3)", "above_valence_band_eV": {"HSE06": 4.98, "r2SCAN": 4.16}, "below_conduction_band_in_HSE06_eV": 0.6}, {"transition": "(-3/-4)", "above_valence_band_eV": {"HSE06": 5.35, "PBE0": 5.75, "r2SCAN": 4.6, "r2SCAN_in_the_large_cell": 4.56}, "below_conduction_band_in_HSE06_eV": 0.24}, {"transition": "(-4/-5)", "above_valence_band_eV": {"HSE06": 5.47, "r2SCAN": 4.56}, "below_conduction_band_in_HSE06_eV": 0.11}, {"transition": "(-5/-6)", "above_valence_band_eV": {"HSE06": 5.16}, "below_conduction_band_in_HSE06_eV": 0.43}], "parts_alone": {"Si_Hf": {"stable_charges_in_HSE06": [1, 0, -1, -2], "charge_transition_levels": [{"transition": "(+1/0)", "above_valence_band_eV": {"HSE06": 1.02, "PBE0": 1.41, "r2SCAN": 0.33, "r2SCAN_in_the_large_cell": 0.35}, "below_conduction_band_in_HSE06_eV": 4.56}, {"transition": "(0/-1)", "above_valence_band_eV": {"HSE06": 4.92, "PBE0": 5.3, "r2SCAN": 4.07, "r2SCAN_in_the_large_cell": 4.06}, "below_conduction_band_in_HSE06_eV": 0.66}, {"transition": "(-1/-2)", "above_valence_band_eV": {"HSE06": 4.96, "PBE0": 5.36, "r2SCAN": 4.28, "r2SCAN_in_the_large_cell": 4.29}, "below_conduction_band_in_HSE06_eV": 0.62}]}, "W_Hf": {"stable_charges_in_HSE06": [2, 1, 0, -1, -3, -4, -6], "charge_transition_levels": [{"transition": "(+2/+1)", "above_valence_band_eV": {"HSE06": 3.06, "PBE0": 3.44, "r2SCAN": 2.46, "r2SCAN_in_the_large_cell": 2.46}, "below_conduction_band_in_HSE06_eV": 2.53}, {"transition": "(+1/0)", "above_valence_band_eV": {"HSE06": 3.43, "PBE0": 3.82, "r2SCAN": 2.77, "r2SCAN_in_the_large_cell": 2.77}, "below_conduction_band_in_HSE06_eV": 2.15}, {"transition": "(0/-1)", "above_valence_band_eV": {"HSE06": 4.73, "PBE0": 5.13, "r2SCAN": 4.02, "r2SCAN_in_the_large_cell": 4.02}, "below_conduction_band_in_HSE06_eV": 0.86}, {"transition": "(-1/-3)", "above_valence_band_eV": {"HSE06": 5.02, "PBE0": 5.42, "r2SCAN": 4.14, "r2SCAN_in_the_large_cell": 4.13}, "below_conduction_band_in_HSE06_eV": 0.57}, {"transition": "(-3/-4)", "above_valence_band_eV": {"HSE06": 5.36, "PBE0": 5.76, "r2SCAN": 4.55, "r2SCAN_in_the_large_cell": 4.59}, "below_conduction_band_in_HSE06_eV": 0.22}, {"transition": "(-4/-6)", "above_valence_band_eV": {"HSE06": 5.54, "PBE0": 5.96, "r2SCAN": 4.73, "r2SCAN_in_the_large_cell": 4.76}, "below_conduction_band_in_HSE06_eV": 0.04}], "levels_of_metastable_charges_between": [{"transition": "(-1/-2)", "above_valence_band_eV": {"HSE06": 5.04, "PBE0": 5.44, "r2SCAN": 4.15, "r2SCAN_in_the_large_cell": 4.12}, "below_conduction_band_in_HSE06_eV": 0.54}, {"transition": "(-2/-3)", "above_valence_band_eV": {"HSE06": 4.99, "PBE0": 5.39, "r2SCAN": 4.12, "r2SCAN_in_the_large_cell": 4.14}, "below_conduction_band_in_HSE06_eV": 0.59}, {"transition": "(-5/-6)", "above_valence_band_eV": {"HSE06": 5.44, "PBE0": 5.86, "r2SCAN": 4.67, "r2SCAN_in_the_large_cell": 4.71}, "below_conduction_band_in_HSE06_eV": 0.14}]}}, "states": [{"method": "HSE06", "charge": 3, "stable_for_fermi_levels_eV": [0.0, 0.63], "net_spin_μB": 1, "structure": "One Si lies 0.41 Å from a 7-fold site of Hf, with 6 O at 1.78 to 1.85 Å. One W lies on a 7-fold site of Hf, with 7 O at 1.81 to 2.29 Å. Those two atoms are 3.71 Å apart. Its largest moments, in μB, are 0.70 on O and 0.27 on O.", "energy_eV": {"HSE06": 20424.184}, "of_which_Kumagai_Oba_correction_eV": -0.304, "nearest_atoms": ["Si 1.46 1.14 0.14", "W -1.46 -1.14 -0.14", "O 0.55 2.36 -0.77", "O 1.64 2.13 1.63", "O 0.07 0.20 0.84", "O -2.33 -2.60 -0.77", "O 2.49 -0.02 1.10", "O 1.93 0.04 -1.24", "O -0.76 -0.11 -1.49", "O 2.75 2.19 -0.67", "O -2.56 -0.12 1.04", "O -0.96 -2.05 1.54", "O 0.19 -2.15 -0.76", "O -3.16 -0.16 -1.33"], "next_state_found": {"method": "HSE06", "higher_by_eV": {"HSE06": 0.21}, "net_spin_μB": 1, "structure": "One Si lies 0.33 Å from a 7-fold site of Hf, with 5 O at 1.67 to 1.88 Å. One W lies on a 7-fold site of Hf, with 6 O at 1.80 to 2.15 Å. Those two atoms are 3.94 Å apart. Its largest moments, in μB, are 0.56 on O and 0.36 on O."}}, {"method": "HSE06", "charge": 2, "stable_for_fermi_levels_eV": [0.63, 3.26], "net_spin_μB": 0, "structure": "One Si lies 0.65 Å from a 7-fold site of Hf, with 4 O at 1.64 to 1.69 Å. One W lies on a 7-fold site of Hf, with 7 O at 1.84 to 2.26 Å. Those two atoms are 4.14 Å apart.", "energy_eV": {"HSE06": 20424.819}, "of_which_Kumagai_Oba_correction_eV": -0.32, "nearest_atoms": ["Si 1.52 1.40 -0.11", "W -1.52 -1.40 0.11", "O 0.33 2.37 -0.70", "O 2.92 2.06 -0.71", "O 1.67 1.83 1.51", "O 1.77 0.02 -1.04", "O -0.79 -0.42 -1.27", "O -2.33 -2.93 -0.54", "O -2.81 -0.56 1.28", "O -1.00 -2.46 1.75", "O -0.34 -0.19 1.22", "O 0.19 -2.41 -0.52", "O -3.17 -0.47 -1.12", "O 2.52 -0.57 1.42"], "next_state_found": {"method": "HSE06", "higher_by_eV": {"HSE06": 0.1}, "net_spin_μB": 0, "structure": "One Si lies on a 7-fold site of Hf, with 5 O at 1.71 to 1.89 Å. One W lies on a 7-fold site of Hf, with 7 O at 1.81 to 2.28 Å. Those two atoms are 3.76 Å apart."}}, {"method": "HSE06", "charge": 1, "stable_for_fermi_levels_eV": [3.26, 3.85], "net_spin_μB": 1, "structure": "One Si lies 0.65 Å from a 7-fold site of Hf, with 4 O at 1.64 to 1.69 Å. One W lies on a 7-fold site of Hf, with 7 O at 1.87 to 2.36 Å. Those two atoms are 4.15 Å apart. Its largest moments, in μB, are 0.74 on W.", "energy_eV": {"HSE06": 20428.083}, "of_which_Kumagai_Oba_correction_eV": -0.219, "nearest_atoms": ["Si 1.50 1.43 -0.11", "W -1.50 -1.43 0.11", "O 0.32 2.40 -0.71", "O 2.91 2.09 -0.72", "O 1.66 1.85 1.50", "O 1.76 0.04 -1.04", "O -0.80 -0.42 -1.30", "O -2.41 -2.99 -0.65", "O -0.99 -2.45 1.75", "O -2.89 -0.54 1.31", "O -0.37 -0.13 1.29", "O 0.18 -2.45 -0.58", "O -3.21 -0.41 -1.15", "O 2.50 -0.55 1.42"], "next_state_found": {"method": "HSE06", "higher_by_eV": {"HSE06": 0.12}, "net_spin_μB": 1, "structure": "One Si lies on a 7-fold site of Hf, with 4 O at 1.67 to 1.71 Å. One W lies on a 7-fold site of Hf, with 7 O at 1.83 to 2.34 Å. Those two atoms are 3.86 Å apart. Its largest moments, in μB, are 0.73 on W."}}, {"method": "HSE06", "charge": 0, "stable_for_fermi_levels_eV": [3.85, 4.41], "net_spin_μB": 2, "structure": "One Si lies 0.65 Å from a 7-fold site of Hf, with 4 O at 1.64 to 1.70 Å. One W lies on a 7-fold site of Hf, with 7 O at 1.97 to 2.36 Å. Those two atoms are 4.15 Å apart. Its largest moments, in μB, are 1.47 on W.", "energy_eV": {"HSE06": 20431.934}, "of_which_Kumagai_Oba_correction_eV": 0, "nearest_atoms": ["Si 1.51 1.42 -0.12", "W -1.51 -1.42 0.12", "O 0.33 2.41 -0.71", "O 2.91 2.09 -0.73", "O 1.67 1.86 1.49", "O 1.81 0.03 -1.04", "O -0.74 -0.33 -1.32", "O -0.96 -2.47 1.78", "O -2.43 -3.08 -0.67", "O -2.94 -0.50 1.31", "O -0.35 -0.11 1.30", "O 0.18 -2.48 -0.66", "O -3.20 -0.41 -1.19", "O 2.51 -0.55 1.42"], "next_state_found": {"method": "HSE06", "higher_by_eV": {"HSE06": 0.04}, "net_spin_μB": 2, "structure": "One Si lies 0.65 Å from a 7-fold site of Hf, with 4 O at 1.64 to 1.68 Å. One W lies on a 7-fold site of Hf, with 6 O at 1.97 to 2.16 Å. Those two atoms are 3.84 Å apart. Its largest moments, in μB, are 1.46 on W."}}, {"method": "HSE06", "charge": -1, "stable_for_fermi_levels_eV": [4.41, 5.04], "net_spin_μB": 3, "structure": "One Si lies 0.66 Å from a 7-fold site of Hf, with 4 O at 1.64 to 1.68 Å. One W lies 0.33 Å from a 7-fold site of Hf, with 6 O at 2.06 to 2.18 Å. Those two atoms are 3.91 Å apart. Its largest moments, in μB, are 2.16 on W, 0.11 on O, 0.11 on O and 0.11 on O.", "energy_eV": {"HSE06": 20436.341}, "of_which_Kumagai_Oba_correction_eV": 0.345, "nearest_atoms": ["Si -1.26 -1.48 -0.19", "W 1.26 1.48 0.19", "O -2.42 -2.50 -0.76", "O -1.05 -0.16 -1.19", "O 0.16 -2.13 -0.77", "O -1.10 -1.90 1.43", "O 1.55 2.43 2.00", "O 2.79 2.48 -0.83", "O -0.24 0.54 1.32", "O 2.33 0.02 1.30", "O 0.15 3.05 -0.72", "O 2.00 0.04 -1.27", "O -3.09 0.08 1.24"], "next_state_found": {"method": "HSE06", "higher_by_eV": {"HSE06": 0.02}, "net_spin_μB": 3, "structure": "One W lies on a 7-fold site of Hf, with 6 O at 2.07 to 2.15 Å. One Si lies on a 7-fold site of Hf, with 6 O at 1.75 to 2.10 Å. Those two atoms are 3.73 Å apart. Its largest moments, in μB, are 2.17 on W, 0.11 on O, 0.11 on O, 0.11 on O and 0.10 on O."}}, {"method": "HSE06", "charge": -2, "stable_for_fermi_levels_eV": null, "net_spin_μB": 2, "structure": "One Si lies 0.65 Å from a 7-fold site of Hf, with 4 O at 1.64 to 1.68 Å. One W lies 0.53 Å from a 7-fold site of Hf, with 6 O at 2.07 to 2.20 Å and 1 Zr at 2.86 Å. Those two atoms are 4.05 Å apart. Its largest moments, in μB, are 1.56 on W and -0.10 on Zr.", "energy_eV": {"HSE06": 20441.43}, "of_which_Kumagai_Oba_correction_eV": 0.824}, {"method": "HSE06", "charge": -3, "stable_for_fermi_levels_eV": [5.04, 5.33], "net_spin_μB": 1, "structure": "One Si lies 0.68 Å from a 7-fold site of Hf, with 4 O at 1.64 to 1.67 Å. One W lies 0.74 Å from a 7-fold site of Hf, with 5 O at 2.06 to 2.18 Å and 1 Zr at 2.93 Å. Those two atoms are 4.26 Å apart. Of the host's other atoms, these have drawn together: Hf–O from 3.45 to 2.59 Å. Its largest moments, in μB, are 0.83 on W.", "energy_eV": {"HSE06": 20446.414}, "of_which_Kumagai_Oba_correction_eV": 1.367, "nearest_atoms": ["Si -1.27 -1.68 -0.34", "W 1.27 1.68 0.34", "O -2.44 -2.69 -0.89", "O 0.15 -2.34 -0.91", "O -1.04 -0.36 -1.34", "O -1.12 -2.04 1.29", "O 2.56 2.31 -1.14", "O 1.34 1.92 2.39", "O 0.04 2.77 -0.93", "O -0.31 0.45 1.15", "O 2.22 -0.13 1.11", "O 2.08 -0.28 -1.49", "O -3.14 -0.11 1.12", "Zr 3.27 1.22 2.44"], "next_state_found": {"method": "HSE06", "higher_by_eV": {"HSE06": 0.18}, "net_spin_μB": 1, "structure": "One Si lies on a 7-fold site of Hf, with 6 O at 1.76 to 2.08 Å. One W lies 0.64 Å from a 7-fold site of Hf, with 6 O at 2.05 to 2.37 Å and 1 Zr at 2.88 Å. Those two atoms are 4.03 Å apart. Of the host's other atoms, these have drawn together: Hf–O from 3.45 to 2.72 Å. Its largest moments, in μB, are 0.87 on W."}}, {"method": "HSE06", "charge": -4, "stable_for_fermi_levels_eV": null, "net_spin_μB": 0, "structure": "One Si lies 0.68 Å from a 7-fold site of Hf, with 4 O at 1.64 to 1.67 Å. One W lies 0.71 Å from a 7-fold site of Hf, with 6 O at 2.04 to 2.72 Å and 1 Hf at 2.90 Å. Those two atoms are 4.29 Å apart. Of the host's other atoms, these have drawn together: Hf–O from 3.45 to 2.77 Å, Zr–O from 3.23 to 2.60 Å and Zr–O from 3.23 to 2.68 Å. Of the host's other atoms, these have drawn apart: Hf–O from 2.25 to 2.95 Å.", "energy_eV": {"HSE06": 20451.76}, "of_which_Kumagai_Oba_correction_eV": 2.015}, {"method": "HSE06", "charge": -5, "stable_for_fermi_levels_eV": null, "net_spin_μB": 1, "structure": "One Si lies 0.71 Å from a 7-fold site of Hf, with 4 O at 1.63 to 1.66 Å. One W lies 0.87 Å from a 7-fold site of Hf, with 5 O at 2.07 to 2.59 Å, 1 Zr at 2.89 Å and 2 Hf at 2.89 to 2.94 Å. Those two atoms are 4.39 Å apart. Of the host's other atoms, these have drawn together: O–Hf from 3.45 to 2.88 Å, Hf–O from 3.45 to 2.65 Å, Zr–O from 3.23 to 2.35 Å and Zr–O from 3.23 to 2.29 Å. Of the host's other atoms, these have drawn apart: Hf–O from 2.25 to 2.92 Å. Its largest moments, in μB, are 0.75 on W.", "energy_eV": {"HSE06": 20457.234}, "of_which_Kumagai_Oba_correction_eV": 2.792}, {"method": "HSE06", "charge": -6, "stable_for_fermi_levels_eV": [5.33, 5.58], "net_spin_μB": 0, "structure": "One Si lies between the sites, with 2 O at 1.72 to 1.75 Å, 1 W at 2.60 Å and 1 Zr at 2.81 Å. One W lies 0.55 Å from a 7-fold site of Hf, with 6 O at 2.04 to 2.43 Å, 1 Si at 2.60 Å and 1 Zr at 2.92 Å. A 7-fold site of Hf is empty, 1.29 Å from the Si and 3.81 Å from the W. Those two atoms are 2.60 Å apart. Of the host's other atoms, these have drawn together: O–Hf from 3.45 to 2.45 Å and O–Hf from 3.45 to 2.75 Å.", "energy_eV": {"HSE06": 20462.392}, "of_which_Kumagai_Oba_correction_eV": 3.822, "nearest_atoms": ["Si -0.40 -0.17 -0.26", "W 1.66 1.30 0.33", "O 0.69 0.62 -1.34", "O -1.85 0.74 -0.60", "O 1.62 0.85 2.38", "O 3.14 0.56 -0.99", "O 2.58 3.00 1.26", "O -2.79 -2.16 1.24", "O -0.02 2.56 1.20", "O 0.02 -2.67 1.28", "O 2.45 2.94 -1.30", "O -2.97 -2.28 -1.46", "O 0.04 -2.90 -1.56", "Zr 0.96 -1.12 -2.53", "O -0.91 -0.35 2.62", "Zr 3.59 1.54 2.49"], "next_state_found": {"method": "HSE06", "higher_by_eV": {"HSE06": 0.66}, "net_spin_μB": 0, "structure": "One Si lies 0.59 Å from a 7-fold site of Hf, with 3 O at 1.75 to 1.82 Å. One W lies 0.77 Å from a 7-fold site of Hf, with 6 O at 2.08 to 2.63 Å, 1 Zr at 2.69 Å and 1 Hf at 2.84 Å. Those two atoms are 3.64 Å apart. Of the host's other atoms, these have drawn together: Zr–O from 3.23 to 2.51 Å and O–Hf from 3.45 to 2.89 Å."}}, {"method": "HSE06", "charge": -7, "stable_for_fermi_levels_eV": null, "net_spin_μB": 1, "structure": "One Si lies between the sites, with 2 O at 1.73 to 1.75 Å, 1 W at 2.62 Å and 1 Zr at 2.70 Å. One W lies 0.56 Å from a 7-fold site of Hf, with 6 O at 2.04 to 2.48 Å, 1 Si at 2.62 Å and 1 Zr at 2.92 Å. A 7-fold site of Hf is empty, 1.24 Å from the Si and 3.77 Å from the W. Those two atoms are 2.62 Å apart. Of the host's other atoms, these have drawn together: O–Zr from 3.23 to 2.71 Å, O–Hf from 3.45 to 2.42 Å and O–Hf from 3.45 to 2.73 Å. Its largest moments, in μB, are 0.46 on Zr.", "energy_eV": {"HSE06": 20468.238}, "of_which_Kumagai_Oba_correction_eV": 4.848}, {"method": "HSE06", "charge": -8, "stable_for_fermi_levels_eV": null, "net_spin_μB": 0, "structure": "One Si lies between the sites, with 2 O at 1.73 to 1.76 Å, 1 W at 2.64 Å and 1 Zr at 2.64 Å. One W lies 0.56 Å from a 7-fold site of Hf, with 6 O at 2.05 to 2.50 Å, 1 Si at 2.64 Å and 1 Zr at 2.92 Å. A 7-fold site of Hf is empty, 1.20 Å from the Si and 3.75 Å from the W. Those two atoms are 2.65 Å apart. Of the host's other atoms, these have drawn together: O–Zr from 3.23 to 2.67 Å, O–Hf from 3.45 to 2.43 Å and O–Hf from 3.45 to 2.71 Å.", "energy_eV": {"HSE06": 20474.488}, "of_which_Kumagai_Oba_correction_eV": 5.97}], "search": {"charges_tried": [-8, -7, -6, -5, -4, -3, -2, -1, 0, 1, 2, 3, 4], "r2SCAN_relaxations_in_the_small_cell": 845, "r2SCAN_relaxations_in_the_main_cell": 105, "HSE06_relaxations": 62}, "host_crystal": {"lattice": "relaxed in r²SCAN", "primitive_cell_Å": ["0.0000 5.0513 0.0000", "-0.0078 0.0000 5.0786", "5.2656 0.0000 -0.0080"], "atoms_Å": ["Hf 0.1747 1.1744 0.0010", "Zr 5.1052 3.8692 2.5347", "Zr 2.4724 1.1821 2.5387", "Hf 2.8075 3.8769 -0.0031", "O 0.6838 2.1651 1.8207", "O 4.5383 2.8609 4.3656", "O 1.9054 2.1904 4.3696", "O 3.3166 2.8862 1.8166", "O 1.2180 4.8622 3.8199", "O 4.0558 0.1906 1.2611", "O 1.4230 4.8608 1.2651", "O 3.8508 0.1891 3.8159"], "static_permittivity_in_r2SCAN_xx_yy_zz": [20.5, 25.8, 24.5], "supercells": {"small": {"atoms": 96, "nearest_image_Å": 10.5}, "main": {"atoms": 144, "nearest_image_Å": 12.5, "matrix": [[-2, 1, -1], [1, -2, -1], [-1, -2, 1]], "k_point": [0.188, 0.187, -0.25]}, "large": {"atoms": 312, "nearest_image_Å": 16}}}, "notes_on_the_results": {"notes_with_values_in_HSE06_unless_they_name_another_method": ["Si_Hf–W_Hf(-3) has more electrons than such parts usually hold, near the conduction band, so some may be the host's own.", "Si_Hf–W_Hf(-6) has more electrons than such parts usually hold, near the conduction band, so some may be the host's own.", "Si_Hf–W_Hf(-6) has a charge correction of 3.8 eV, so its energy is less sure.", "Si_Hf–W_Hf(-6) fits a point charge poorly, so its correction may be off by 0.2 eV, by a rough estimate.", "Si_Hf–W_Hf(-7) has a state in which atoms of the host have left their sites, which isn't counted, whether the host or a guest holds the further electrons. It would lie under the more positive charges for a Fermi level above 5.40 eV.", "Si_Hf–W_Hf(-6) has a state in which atoms of the host have left their sites, which isn't counted, whether the host or a guest holds the further electrons. It would lie under the more positive charges for a Fermi level above 5.21 eV. The state that is given lies 0.35 eV above it.", "Si_Hf–W_Hf(-5) has a state in which atoms of the host have left their sites, which isn't counted, whether the host or a guest holds the further electrons. It would lie under the more positive charges for a Fermi level above 5.27 eV.", "Si_Hf–W_Hf(+4) has a state in which atoms of the host have joined or left their sites to take the further holes, which isn't counted. It would lie under the less positive charges for a Fermi level below 0.99 eV.", "Si_Hf(-2) has more electrons than such parts usually hold, near the conduction band, so some may be the host's own.", "As the cell gives it, Si_Hf would also take the charge -4 within 0.5 eV of the conduction band. That isn't counted, as those electrons may be the host's own, and so may those of any level as near to that band.", "Si_Hf(-6) has a state in which atoms of the host have left their sites, which isn't counted, whether the host or a guest holds the further electrons. It would lie under the more positive charges for a Fermi level above 5.48 eV.", "Si_Hf(-4) has a state in which atoms of the host have left their sites, which isn't counted, whether the host or a guest holds the further electrons. It would lie under the more positive charges for a Fermi level above 5.45 eV.", "Si_Hf(-3) has a state in which atoms of the host have left their sites, which isn't counted, whether the host or a guest holds the further electrons. It would lie under the more positive charges for a Fermi level above 5.38 eV.", "W_Hf(-3) has more electrons than such parts usually hold, near the conduction band, so some may be the host's own.", "W_Hf(-4) has more electrons than such parts usually hold, near the conduction band, so some may be the host's own.", "W_Hf(-6) has more electrons than such parts usually hold, near the conduction band, so some may be the host's own.", "W_Hf(-6) has a charge correction of 2.5 eV, so its energy is less sure.", "W_Hf(-6) fits a point charge poorly, so its correction may be off by 0.2 eV, by a rough estimate.", "W_Hf(-6) has a state in which atoms of the host have left their sites, which isn't counted, whether the host or a guest holds the further electrons. It would lie under the more positive charges for a Fermi level above 5.34 eV. The state that is given lies 0.41 eV above it.", "In HSE06 the host traps a hole by itself, 0.34 eV from the band's edge, so a further one that a defect holds no more than 0.05 eV deeper isn't counted."]}, "run_times": ["search of many r²SCAN relaxations, four at a time, in the small cell, 16 runs (96 atoms): 1,644 to 4,277 s each on 16 vCPUs (AMD EPYC).", "r²SCAN relaxation, in the main cell, 106 runs: 90 to 748 s each on 8 vCPUs (AMD EPYC, Intel Xeon).", "HSE06 band edges, in the primitive cell (12 atoms): 27 s on 32 vCPUs (AMD EPYC).", "r²SCAN band edges, in the primitive cell, 2 runs (12 atoms): 9 to 48 s each on 32 vCPUs (AMD EPYC).", "HSE06 relaxation, in the main cell, 63 runs: 7 to 40 s each on one H100.", "r²SCAN relaxation, in the large cell: 78 s on 32 vCPUs (AMD EPYC).", "r²SCAN relaxation, in the large cell, 8 runs: 7 to 15 s each on one H100.", "PBE0 relaxation, in the main cell, 9 runs: 6 to 12 s each on one H100.", "PBE0 band edges, in the primitive cell (12 atoms): 24 s on 32 vCPUs (AMD EPYC)."]}